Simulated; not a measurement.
{"formula": "C12H6Li2O4", "space_group": "P2_1/c", "property": "surface energy and band edges", "of": {"face": "(1 1 1)", "termination": "O (out of HC3O), with 2 H at 0.18 Å, HC3 (out of HC3O) at 1.23 Å and H at 1.40 Å beneath it as cut"}, "method": {"name": "r²SCAN+rVV10 on a slab, with HSE06 for the band edges that are marked so", "program": "dft", "known_error": "In our tests on ten faces, ionisation energies were on average 0.4 eV off in HSE06 and 0.8 in r²SCAN, and up to 1.1 and 1.7 too low (MgO), and seven faces' affinities 0.3 and 0.4 eV off on average, and up to 0.9 and 1.2; the surface energy is untested."}, "notes": ["The band edges are the crystal's own, and leave out the face's states in the gap.", "The cut isn't flat, but goes round some atoms.", "The cut breaks 5.3 Li–O (1.94 to 1.99 Å) bonds per nm², for the two new faces together.", "The slab is bare and stoichiometric. A learned potential (PET-OMat) chose its cut and starting positions, from which r²SCAN+rVV10 relaxed it, with its middle held. A reconstruction may have been missed.", "The remaining notes are on the crystal's structure and ground state.", "The gap in r²SCAN+rVV10 is typically 20 to 30% too narrow, by our tests."], "caution": "The crystal's structure or ground state is in some doubt; see the notes after the results.", "values": {"surface_energy_J_per_m2": 0.31, "ionisation_energy_eV": 6.3, "electron_affinity_eV": 3.66, "ionisation_energy_hse06_eV": 6.61, "electron_affinity_hse06_eV": 3.35, "gap_at_face_eV": 2.44, "filled_surface_states_above_valence_top_eV": 0.2, "tensile_surface_stress_averaged_over_directions_N_per_m": -0.1, "outer_atoms_move_out_from_slab_middle_A": {"O": -0.54}}, "structure": {"cell": {"a": 10.192, "b": 5.347, "c": 8.355, "beta": 100.76}, "sites": [["Li", "4e", 0.014, 0.1144, 0.147], ["H", "4e", 0.2732, 0.1774, 0.208], ["H", "4e", 0.2979, 0.6449, 0.4416], ["H", "4e", 0.497, 0.0545, 0.1673], ["C", "4e", 0.1401, 0.611, 0.1127], ["C", "4e", 0.2713, 0.5258, 0.0759], ["C", "4e", 0.3281, 0.2032, 0.6391], ["C", "4e", 0.3415, 0.6792, 0.9892], ["C", "4e", 0.4533, 0.2288, 0.1177], ["C", "4e", 0.4711, 0.6146, 0.9668], ["O", "4e", 0.0776, 0.0351, 0.6913], ["O", "4e", 0.1005, 0.6716, 0.5683]], "relaxed_in": "r²SCAN+rVV10", "starting_structure": "a measured one from the Crystallography Open Database", "slab": {"atoms": 240, "thickness_A": 19.7, "surface_cell": {"a": 9.92, "b": 11.51, "gamma": 83.6}}}, "ground_state": {"method": "r²SCAN+rVV10", "program": "dft", "energy_above_hull_meV_per_atom": 140, "magnetic_order": "none"}, "notes_on_the_results": {"notes": ["The remaining notes are on the crystal's structure and ground state.", "Its volume ends 5% smaller than in the measured structure from which it began."]}, "run_times": {"this_property": ["The learned potential PET-OMat, first guess at the structure, which DFT may not use (48 atoms): 19 s on 4 vCPUs (Intel Xeon).", "The learned potential PET-OMat, screening and relaxations of candidate slabs, 5 runs: from 8 s (at most 128 atoms) to 12 min (at most 200 atoms, 9 faces) on 16 vCPUs, summing to 29 min.", "r²SCAN+rVV10 relaxation in a fixed cell, 6 runs (cell with vacuum): from 16 s (96 atoms, 6 k-points, 8 steps) to 5.9 min (240 atoms, 4 k-points, 16 steps) on 16 vCPUs, summing to 12 min.", "r²SCAN+rVV10 single point, 12 runs: from 4 s (48 atoms, 28 k-points) to 64 s (144 atoms, 8 k-points, cell with vacuum) on 16 vCPUs, summing to 6.1 min.", "r²SCAN+rVV10 single point with band energies, 5 runs: from 3 s (48 atoms, 18 k-points, bands at 1 k-point) to 3.5 min (240 atoms, 6 k-points, bands at 14 k-points, cell with vacuum) on 16 vCPUs, summing to 8.2 min.", "HSE06 single point with band energies (48 atoms, 30 k-points, bands at 3 k-points): 18 s on 16 vCPUs (AMD EPYC).", "HSE06 single point, 3 runs (cell with vacuum): from 2.2 min (96 atoms, 6 k-points) to 4.9 min (144 atoms, 3 k-points) on 16 vCPUs (Intel Xeon), summing to 11 min.", "Together these used 18 vCPU-hours.", "These runs were for 3 cuts of its faces together."]}}